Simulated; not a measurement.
{"formula": "K2UPuO6", "space_group": "Fm-3m", "property": "Bader charges", "method": {"name": "r²SCAN+U (U = 1 eV on uranium and 1 eV on Pu), with Bader's analysis of the density", "program": "our DFT code", "known_error": "In our tests on over 100 crystals, our DFT code's and VASP's mean charges of an element differed by 0.01 e in the median, and by about 0.3 e at most, in perchlorates, where our DFT code's match a calculation with all the electrons."}, "notes": ["A Bader charge is not an oxidation state: in a salt it's usually smaller, and in an alloy it also counts how the atoms share the space.", "Our own script averages the atoms' charges, and gives any maximum of the density on a bond between two like atoms of a non-metal or metalloid to those atoms.", "The values leave out spin–orbit coupling.", "The remaining notes are on the crystal's structure and ground state.", "In our tests on UO₂, CeO₂ and CeF₃, the gap in r²SCAN+U was about 1 to 3 eV too narrow (against the measured gaps in Chen and Kaltsoyannis, J. Phys. Chem. C 126, 11426, 2022; Lukens et al., Chemical Science, 2023; and Itoh et al., Journal of Luminescence, 2009).", "With spin–orbit coupling a gap in r²SCAN+U is usually too narrow, so it needn't be nearer the real one than the gap without.", "r²SCAN+U can choose the wrong magnetic order, or give one to a crystal that really has none."], "caution": "The crystal's structure or ground state is in some doubt; see the notes after the results.", "structure": {"cell": {"a": 8.618}, "sites": [["K", "8c", 0.25, 0.25, 0.25], ["U", "4a", 0, 0, 0], ["Pu", "4b", 0.5, 0.5, 0.5], ["O", "24e", 0.2419, 0, 0]], "relaxed_in": "r²SCAN+U (U = 1 eV on uranium and 1 eV on Pu)", "starting_structure": "a calculated one from the Alexandria database"}, "values": {"mean_charges_e": {"K": 0.86, "U": 3.01, "Pu": 2.49, "O": -1.2}, "mean_basin_volumes_Å3": {"K": 18.5, "U": 14.1, "Pu": 16.1, "O": 15.5}}, "ground_state": {"method": "r²SCAN+U", "program": "our DFT code", "energy_above_hull_meV_per_atom": 46, "magnetic_order": "ferromagnetic"}, "notes_on_the_results": {"notes": ["The remaining notes are on the crystal's structure and ground state.", "The ground state's moments on plutonium are the spins alone, without the orbital moments that spin–orbit coupling brings. The real moments on plutonium, and their order, may be quite different, or they may vanish.", "An order of the f orbitals strains the crystal by up to 0.6% and shifts atoms by up to 0.02 Å, which is averaged out in the structure that is given."]}, "run_times": {"this_property": ["Our DFT code, r²SCAN+U single point with Bader charges (10 atoms, 400 k-points, spin-polarised): 74 s on 4 vCPUs (Intel Xeon)."]}}